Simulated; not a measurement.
{"formula": "Ag2GaAlSe4", "space_group": "I-4", "property": "Pockels effect", "method": {"name": "r²SCAN perturbation theory for χ⁽²⁾, the Raman tensors and the Born charges, and r²SCAN+rVV10 finite displacements for the vibrations at Γ, in a clamped cell at 0 K and at low optical frequency", "program": "The DFT code, with our own scripts for combining those by Veithen, Gonze and Ghosez's formula", "known_error": "In our tests on three crystals whose gaps in r²SCAN are under 1.5 eV, CdSe's r was 0.9 times the measured one, GaAs's 1.4 times, and CuCl's had the wrong sign."}, "notes": ["r is in Voigt's notation, with x, y and z along a, b and c. Symmetry gives the entries that aren't listed, and all change sign in the inverted crystal.", "Each largest value is over all polarisations of the light and directions of the field. The field's sense, which isn't given, is the one that makes r positive, and its parts' signs follow that.", "A field E changes the refractive index n by −n³rE/2.", "The remaining notes are on the crystal's structure and ground state.", "r²SCAN+rVV10 puts Cu's and Ag's filled d levels too high, so such a compound's gap is typically 0.6 to 1.1 eV too narrow, and can close."], "structure": {"cell": {"a": 5.984, "c": 10.888}, "sites": [["Ag", "2a", 0, 0, 0], ["Ag", "2c", 0, 0.5, 0.25], ["Ga", "2b", 0, 0, 0.5], ["Al", "2d", 0, 0.5, 0.75], ["Se", "8g", 0.2163, 0.251, 0.626]], "relaxed_in": "r²SCAN+rVV10", "starting_structure": "a calculated one from the Open Quantum Materials Database"}, "values": {"largest_r_pm_per_V": 3.58, "largest_n3r_pm_per_V": 64.2, "largest_n3r_over_the_permittivity_along_the_field_pm_per_V": 6.89, "of_the_largest_r": {"light_polarised": "at θ = 53° from z and φ = −39° from x", "field": "at θ = 59° from z and φ = −41° from x", "electrons_part_pm_per_V": 2.55, "ions_part_pm_per_V": 1.03, "clamped_permittivity_along_the_field": 9.33, "vibrations_that_give_most": [{"frequency_cm-1": 141, "part_pm_per_V": 0.5, "kinetic_energy": "49% on Se, 31% on Ag and 14% on Ga"}, {"frequency_cm-1": 150, "part_pm_per_V": 0.32, "kinetic_energy": "68% on Se, 19% on Ag and 13% on Ga"}, {"frequency_cm-1": 159, "part_pm_per_V": 0.22, "kinetic_energy": "68% on Se and 31% on Ag"}]}, "r_pm_per_V": {"r41": -3.13, "r63": -2.84, "r13": 0.62, "r51": 0.58}, "electrons_parts_pm_per_V": {"r41": -2.15, "r63": -2.06, "r13": 0.68, "r51": 0.71}, "ions_parts_pm_per_V": {"r41": -0.98, "r63": -0.78, "r13": -0.06, "r51": -0.12}, "refractive_indices_for_light_polarised": {"across c": 2.636, "along c": 2.584}}, "ground_state": {"method": "r²SCAN+rVV10", "program": "dft", "energy_above_hull_meV_per_atom": 1, "magnetic_order": "none"}, "notes_on_the_results": {"notes": ["The electrons' response keeps r²SCAN's own gap, which is about 1.3 eV on its k-mesh, though a mesh can miss the band edges. The cell is clamped, as above its acoustic resonances, so the part that a piezoelectric strain adds is left out.", "The product n³r is largest for about the same light and field as r.", "The ratio of n³r to the clamped permittivity along the field is largest for about the same light and field as r."]}, "run_times": {"this_property": ["r²SCAN DFPT Raman tensors and χ⁽²⁾ with their ground state (8 atoms, 4×4×4 k-mesh, 640-point k-mesh for the field's response in a reduced basis): 1.7 h on 16 vCPUs (Intel Xeon).", "r²SCAN+rVV10 finite-difference Γ-point phonons with their ground state (8 atoms, 128 k-points): 3.1 min on 16 vCPUs (AMD EPYC).", "r²SCAN DFPT permittivity and Born charges with their ground state (8 atoms, 128 k-points, 192-point k-mesh for the field's response in a reduced basis): 2.6 min on 16 vCPUs (AMD EPYC).", "Together these used 29 vCPU-hours."]}}